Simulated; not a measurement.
{"formula": "GdAuAl4Ge2", "space_group": "R-3m", "property": "relaxed structure and formation energy", "method": {"name": "r²SCAN", "program": "our DFT code", "known_error": "On alloys and other crystals with few anions or none in our tests, it missed measured formation enthalpies by 0.05 eV per atom and volumes by 1.5% on average. Its competing phases and elements may have used one too. Put on one zero, their energies agreed within 0.13 meV per atom in nine of ten, but about one magnetic run in fifty ended in another state."}, "notes": ["A learned potential took the relaxation's first steps, and DFT finished it. No distortion of lower symmetry was looked for, except any that an order of spins or orbitals brings, so the crystal may be unstable against one.", "The values with spin–orbit coupling rest on a further run, with no atom moved and the spins started along c. All the others leave it out. In our tests on six compounds, our DFT code and VASP differed by 0.01 eV per atom on average in the coupling's effect on the formation energy.", "The hull is built from a list of measured and predicted phases of these elements, in the same method. Most of those were relaxed by a learned potential and then loosely by DFT, which in a few left the potential's cell as it was.", "In our tests the cohesive energies of 22 transition metals missed by 0.4 eV per atom on average, and a compound carries its elements' errors in proportion.", "The states at the Fermi level are averaged over about 0.1 eV.", "A label such as Al1 counts that element's sites, in the structure's order.", "Our list of phases has no other structure of this formula, so none was compared.", "The relaxed crystal is itself among the listed phases, one from the Materials Project.", "r²SCAN can choose the wrong magnetic order in a metal."], "caution": "Some of these results are doubtful; see the notes after them.", "structure": {"cell": {"a": 4.212, "c": 31.13}, "sites": [["Gd", "3a", 0, 0, 0], ["Au", "3b", 0, 0, 0.5], ["Al", "6c", 0, 0, 0.1923], ["Al", "6c", 0, 0, 0.4172], ["Ge", "6c", 0, 0, 0.2769]], "relaxed_in": "r²SCAN", "before_relaxation": {"source": "a calculated one from the Open Quantum Materials Database", "space_group": "R-3m", "cell": {"a": 4.245, "c": 31.114}, "sites": [["Gd", "3a", 0, 0, 0], ["Au", "3b", 0, 0, 0.5], ["Al", "6c", 0, 0, 0.1926], ["Al", "6c", 0, 0, 0.4162], ["Ge", "6c", 0, 0, 0.2775]]}}, "values": {"formation_energy_eV_per_atom": -0.506, "energy_above_hull_meV_per_atom": 0, "cohesive_energy_eV_per_atom": 4.2, "band_gap_eV": 0.0, "states_at_fermi_level_per_eV_per_atom": 0.19, "unenhanced_sommerfeld_coefficient_mJ_per_K2_per_mol_of_atoms": 0.45, "density_g_per_cm3": 6.33, "volume_Å3_per_atom": 19.93, "magnetic_order": "ferromagnetic", "kind_of_order_is_decided_in_this_method": false, "net_moment_μB_per_formula_unit": 7.14, "formation_energy_with_spin_orbit_eV_per_atom": -0.524, "band_gap_with_spin_orbit_eV": 0.0, "states_at_fermi_level_with_spin_orbit_per_eV_per_atom": 0.19, "dimensions_of_bonding": 3, "is_polar": false, "nearest_neighbours_Å": {"Au–Al": 2.56, "Al–Ge": 2.58, "Gd–Ge": 3.0}, "neighbours": {"Gd": "6 Ge at 3.00 Å [octahedron]", "Au": "8 Al (6 at 2.56 and 2 at 2.58 Å) [cube]", "Al1": "3 Au at 2.56 Å, 1 Ge at 2.64 Å and 6 Al (3 at 2.91 and 3 at 3.01 Å)", "Al2": "1 Au at 2.58 Å, 3 Ge at 2.58 Å and 3 Al at 3.01 Å", "Ge": "4 Al (3 at 2.58 and 1 at 2.64 Å) and 3 Gd at 3.00 Å"}, "shortest_distances_of_other_pairs_Å": {"Gd–Al": 3.57}, "lowest_mixture_of_other_formulas": [{"formula": "Gd2AuAl6Ge4", "space_group": "R-3m", "share_of_atoms": 0.812, "formation_energy_eV_per_atom": -0.495, "structure_is_by_analogy": true}, {"formula": "AuAl2", "space_group": "Fm-3m", "share_of_atoms": 0.188, "formation_energy_eV_per_atom": -0.483, "structure_is_from": "the Materials Project"}], "energy_above_that_mixture_meV_per_atom": -14}, "notes_on_the_results": {"notes": ["The formation energy is relative to ferromagnetic hcp Gd, fcc Au, fcc Al and diamond Ge.", "The magnetic order is undecided, since the lowest states are too close to rank with confidence.", "Its electrons could fill whole bands, but these overlap the next by at least 1.61 eV."]}, "run_times": {"relaxation_and_ground_state": ["Our DFT code, r²SCAN single point, 4 runs (8 atoms, spin-polarised): from 10 s (64 k-points) to 17 s (512 k-points, light settings) on 4 vCPUs (AMD EPYC), summing to 59 s.", "Our DFT code, r²SCAN single point, 6 runs (spin-polarised): from 7 s (16 atoms, 169 k-points, light settings) to 36 s (32 atoms, 128 k-points, light settings) on 16 vCPUs (AMD EPYC), summing to 1.7 min.", "Our DFT code, r²SCAN relaxation (8 atoms, 338 k-points, spin-polarised, 6 steps): 15 s on 16 vCPUs (AMD EPYC).", "Our DFT code, r²SCAN single point with band energies (8 atoms, 722 k-points, bands at 180 k-points, spin-polarised): 22 s on 16 vCPUs (AMD EPYC).", "Our DFT code, r²SCAN single point with density of states (8 atoms, 121 k-points, 968-point k-mesh for the density of states, spin-polarised): 11 s on 16 vCPUs (AMD EPYC).", "Our DFT code, r²SCAN+SOC single point with density of states (8 atoms, 121 k-points, 968-point k-mesh for the density of states): 55 s on 16 vCPUs (Intel Xeon).", "Together these used 59 vCPU-minutes."]}}